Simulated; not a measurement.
{"material": "amorphous Si₀.₉Zn₀.₁O₁.₉ on monolayer MoS₂", "family": "amorphous insulators on monolayer channels", "design": {"channel": "MoS2", "host": "Si", "guest": "Zn", "share": 0.1, "nitrogen": 0}, "what": "one periodic stack of amorphous Si₀.₉Zn₀.₁O₁.₉ and monolayer MoS₂, with two interfaces", "formula": "Mo12Zn4H8O88S24Si40", "method": "A stack is periodic, with one perfect trigonal prismatic sheet of 12 formula units between the two faces of a film of the insulator. The film was melted and quenched alone by the learned potential PET-MAD, with every mass set to 25 u, and four hydrogens on each face, which extra anions balance (two H₂O in an oxide). Restraints kept it within 21 Å, the anions apart, and each hydrogen on an anion near its face. That potential, with D3's dispersion, laid the sheet on the film and set the stack's height. Then r²SCAN+rVV10 relaxed its atoms for up to about eight steps at Γ, and r²SCAN at one other k-point lined up the sheet and the film's middle by the potentials at their atoms. The insulator's edges are medians over 6 cells of the glass alone, which PET-MAD quenched and r²SCAN relaxed. They are from PBE0 with 1/ε∞ of exact exchange, in one snapshot of PET-MAD's zero-point and 300 K vibrations. The sheet is cut from the 2H crystal, as r²SCAN+rVV10 relaxes that. Its edges are the free sheet's in HSE06, each moved as spin–orbit coupling moves r²SCAN's. The code is our DFT code, but for the crystal, the spin–orbit shifts and the glass's ε∞, which are VASP's.", "check_against_measurements": {"summary": "This method failed its check, against 20 barriers for holes by photoemission on MoS₂ and WS₂ of one or more layers. A change of insulator was 1.31 eV off (root mean square), where 0.5 was allowed and predicting no change gives 1.28. The values were 1.0 eV off, and the worst, one each of TiO₂ and ZnO, 2.5 eV. Three changes of channel on silica were 0.95 eV off, against 0.57. Six conduction edges by internal photoemission were from 0.4 eV too low to 1.4 eV too high. These figures are from before hydrogen was tethered to the anions in the melt. The channel's gap, which the barrier for electrons subtracts, is unchecked, as are the density, the permittivity and the bonds.", "properties": {}}, "caveats": ["The barriers rest on the dipoles of the film's faces, which the potential and the assumed amount of hydrogen set, and the standard errors leave that out. The potential feels no long-range field, and nothing keeps a film unpolarised. So a stack's barriers are for the film's middle, between faces whose own can differ by 2 eV. An insulator that is grown on a sheet may meet it quite differently, and its screening of the sheet's gap isn't included.", "A stack has a gap if r²SCAN gives it over 0.3 eV at its one k-point. The others are averaged in, and the mean is unsound if they are the majority.", "By our own rule, a cell is partly crystallised if its cations' strongest Bragg peak is over half a perfect crystal's. Glassy ones have 0.15 to 0.4 of it, and some lie between.", "The hybrid's gaps of these glasses can miss those of real films by about 2 eV either way. Silica's is 9.9 eV against a measured 8.9 (Afanas'ev and Stesmans, 2000).", "The quick quench leaves defects in some films, such as molecules of water, or silicon with under four anions."], "against_photoemission": "This very pair wasn't compared. In the check's SiO₂ on monolayer MoS₂, the insulator's conduction edge over the channel's valence edge is 1.41 eV above one group's measured value. In the check's SiO₂ on multilayer MoS₂, the insulator's conduction edge over the channel's valence edge is 0.97 eV above one group's measured value. This design may miss by another amount.", "this_stack": {"electron_barrier_ev": 2.682, "hole_barrier_ev": 4.13, "r2scan_gap_at_one_k_point_ev": 2.138}, "mean_of_all_stacks": {"electron_barrier_ev": 2.503, "hole_barrier_ev": 4.311, "percent_with_a_gap": 100.0}, "partly_crystallised": false, "strongest_bragg_peak_of_the_cations": 0.231, "closest_pair_across_without_hydrogen": {"atoms": "S–O", "angstrom": 2.97}, "hydrogens_on_no_anion": 0, "oxygens_with_two_or_more_hydrogens": 0, "silicons_with_under_four_anions": 0, "quench_ps": 13.8, "structure_from_learned_potential": {"lattice_angstrom": [[11.0, 0.0, 0.0], [-5.5, 9.526, 0.0], [0.0, 0.0, 27.754]], "sites_fractional": [["Mo", 0.17, 0.6628, 0.0584], ["S", 0.8361, 0.3292, 0.0033], ["S", 0.8388, 0.331, 0.1153], ["Mo", 0.3363, 0.9956, 0.0594], ["S", 0.0029, 0.6627, 0.0027], ["S", 0.0044, 0.6639, 0.1147], ["Mo", 0.1696, 0.1625, 0.0584], ["S", 0.8374, 0.8307, 0.0026], ["S", 0.8373, 0.8305, 0.1146], ["Mo", 0.336, 0.4959, 0.0581], ["S", 0.0034, 0.1633, 0.0026], ["S", 0.0042, 0.1639, 0.1146], ["Mo", 0.5041, 0.8313, 0.0584], ["S", 0.1694, 0.4964, 0.0021], ["S", 0.1698, 0.4968, 0.1142], ["Mo", 0.5028, 0.329, 0.0596], ["S", 0.1708, 0.9962, 0.0028], ["S", 0.169, 0.9967, 0.1149], ["Mo", 0.6711, 0.6638, 0.0583], ["S", 0.3373, 0.3287, 0.0024], ["S", 0.3348, 0.3288, 0.1143], ["Mo", 0.8371, 0.997, 0.0588], ["S", 0.5041, 0.6641, 0.0023], ["S", 0.5047, 0.665, 0.1134], ["Mo", 0.6714, 0.163, 0.06], ["S", 0.3369, 0.8305, 0.0027], ["S", 0.3365, 0.8285, 0.1148], ["Mo", 0.837, 0.4963, 0.0591], ["S", 0.5055, 0.1629, 0.0048], ["S", 0.5032, 0.1627, 0.1159], ["Mo", 0.0036, 0.8298, 0.0587], ["S", 0.6688, 0.4944, 0.0034], ["S", 0.6703, 0.4978, 0.115], ["Mo", 0.0038, 0.33, 0.0586], ["S", 0.671, 0.9983, 0.003], ["S", 0.6707, 0.9958, 0.1152], ["O", 0.0961, 0.1571, 0.2905], ["Si", 0.8772, 0.366, 0.6199], ["O", 0.2495, 0.9898, 0.6595], ["O", 0.7981, 0.8899, 0.5719], ["Zn", 0.2821, 0.8645, 0.5595], ["Si", 0.0642, 0.0099, 0.7506], ["Si", 0.0144, 0.244, 0.2819], ["O", 0.1205, 0.7104, 0.5055], ["O", 0.8632, 0.1373, 0.2564], ["Si", 0.2934, 0.4797, 0.2551], ["O", 0.8607, 0.5057, 0.5225], ["Si", 0.4591, 0.8666, 0.7459], ["Si", 0.7598, 0.3367, 0.5244], ["O", 0.6995, 0.439, 0.8294], ["O", 0.6083, 0.3002, 0.501], ["O", 0.0521, 0.6955, 0.3306], ["O", 0.5692, 0.5762, 0.7213], ["Si", 0.9141, 0.191, 0.467], ["O", 0.7923, 0.6093, 0.9028], ["Si", 0.1399, 0.3869, 0.5686], ["Si", 0.5564, 0.4463, 0.6872], ["O", 0.8589, 0.7354, 0.632], ["O", 0.304, 0.2493, 0.854], ["O", 0.4311, 0.7065, 0.7487], ["O", 0.4925, 0.2574, 0.4159], ["O", 0.3062, 0.1838, 0.3458], ["Si", 0.4111, 0.908, 0.388], ["O", 0.8951, 0.6903, 0.4572], ["O", 0.9954, 0.4766, 0.7432], ["O", 0.8682, 0.1988, 0.7595], ["O", 0.9355, 0.5348, 0.6285], ["O", 0.716, 0.1148, 0.3321], ["O", 0.745, 0.3001, 0.582], ["O", 0.8456, 0.2701, 0.4978], ["O", 0.256, 0.8506, 0.412], ["O", 0.6211, 0.1268, 0.2415], ["Si", 0.2637, 0.2163, 0.2932], ["O", 0.7183, 0.3206, 0.7511], ["Si", 0.9535, 0.6662, 0.508], ["O", 0.5952, 0.9079, 0.522], ["O", 0.7078, 0.7585, 0.4919], ["Zn", 0.319, 0.2509, 0.7505], ["O", 0.274, 0.4682, 0.8779], ["O", 0.3825, 0.4641, 0.7921], ["O", 0.1113, 0.5448, 0.4351], ["O", 0.9975, 0.7281, 0.2384], ["Si", 0.7392, 0.9005, 0.5192], ["Si", 0.143, 0.051, 0.6516], ["O", 0.8431, 0.2947, 0.6731], ["O", 0.3619, 0.6378, 0.2768], ["O", 0.4294, 0.9112, 0.6933], ["Si", 0.4682, 0.8824, 0.4863], ["O", 0.0261, 0.9943, 0.6938], ["O", 0.9837, 0.2983, 0.3323], ["Si", 0.3697, 0.4192, 0.8492], ["Si", 0.2182, 0.8808, 0.7959], ["O", 0.8038, 0.3679, 0.3685], ["O", 0.5968, 0.8976, 0.2753], ["Si", 0.7426, 0.0851, 0.7944], ["Si", 0.9367, 0.674, 0.2922], ["O", 0.4198, 0.7991, 0.351], ["O", 0.2184, 0.2208, 0.652], ["Si", 0.4231, 0.5582, 0.7419], ["Si", 0.8346, 0.8733, 0.8275], ["O", 0.5697, 0.2896, 0.3207], ["O", 0.2605, 0.7856, 0.6162], ["Si", 0.3641, 0.1402, 0.8525], ["O", 0.1577, 0.4955, 0.5265], ["Si", 0.8591, 0.6059, 0.659], ["O", 0.685, 0.5293, 0.36], ["O", 0.7194, 0.7059, 0.8277], ["O", 0.2433, 0.9766, 0.8443], ["Si", 0.6868, 0.5634, 0.8573], ["O", 0.1377, 0.1672, 0.7697], ["Si", 0.7397, 0.677, 0.4504], ["Si", 0.0444, 0.6425, 0.7394], ["O", 0.0882, 0.7175, 0.7929], ["O", 0.4758, 0.3035, 0.7165], ["Zn", 0.2373, 0.9631, 0.4607], ["O", 0.3659, 0.3198, 0.4833], ["Si", 0.6478, 0.2871, 0.8041], ["O", 0.8476, 0.7513, 0.3101], ["O", 0.9227, 0.894, 0.8774], ["O", 0.3476, 0.4931, 0.2003], ["Si", 0.8402, 0.2418, 0.363], ["O", 0.8532, 0.0366, 0.4905], ["O", 0.7038, 0.4765, 0.6664], ["Si", 0.1861, 0.6084, 0.4851], ["Si", 0.8589, 0.3234, 0.7306], ["O", 0.5216, 0.9398, 0.4322], ["O", 0.5231, 0.4924, 0.8741], ["O", 0.3548, 0.7152, 0.485], ["O", 0.7479, 0.7567, 0.4006], ["O", 0.3416, 0.3867, 0.287], ["O", 0.8176, 0.5038, 0.2866], ["Si", 0.3053, 0.3916, 0.6508], ["Si", 0.6999, 0.0672, 0.2758], ["O", 0.4461, 0.0478, 0.3592], ["O", 0.9897, 0.3334, 0.5942], ["O", 0.1603, 0.0603, 0.4875], ["O", 0.1213, 0.3874, 0.2526], ["O", 0.8537, 0.1815, 0.4135], ["O", 0.6967, 0.1803, 0.8275], ["O", 0.6189, 0.9767, 0.7593], ["Zn", 0.1003, 0.655, 0.3876], ["Si", 0.7223, 0.4223, 0.3329], ["Si", 0.277, 0.8566, 0.6676], ["Si", 0.4536, 0.1968, 0.3616], ["O", 0.1845, 0.9624, 0.7545], ["Si", 0.4921, 0.7593, 0.3073], ["Si", 0.7178, 0.6872, 0.3474], ["O", 0.0589, 0.9885, 0.6018], ["O", 0.6183, 0.5145, 0.4554], ["O", 0.4756, 0.1981, 0.8074], ["O", 0.2988, 0.4526, 0.7046], ["Si", 0.5193, 0.3482, 0.4653], ["O", 0.3019, 0.1393, 0.2508], ["O", 0.1655, 0.2631, 0.5479], ["O", 0.9527, 0.7754, 0.5454], ["O", 0.3623, 0.8803, 0.7871], ["Si", 0.9136, 0.8479, 0.5885], ["O", 0.7817, 0.988, 0.8279], ["O", 0.1779, 0.7293, 0.7045], ["O", 0.4674, 0.4431, 0.6396], ["O", 0.3859, 0.9623, 0.5069], ["O", 0.0835, 0.2511, 0.4631], ["O", 0.4386, 0.1424, 0.9028], ["O", 0.9213, 0.6573, 0.7129], ["O", 0.9264, 0.9006, 0.7797], ["O", 0.252, 0.4609, 0.6116], ["O", 0.5845, 0.6924, 0.3263], ["Si", 0.1947, 0.2193, 0.4942], ["H", 0.087, 0.8131, 0.2369], ["H", 0.6794, 0.2202, 0.2292], ["H", 0.3953, 0.1526, 0.2499], ["H", 0.4272, 0.5803, 0.1902], ["H", 0.4917, 0.2305, 0.9192], ["H", 0.8544, 0.7099, 0.9058], ["H", 0.0008, 0.9855, 0.8844], ["H", 0.1892, 0.4527, 0.8625]]}, "structure_after_r2scan": {"lattice_angstrom": [[11.0, 0.0, 0.0], [-5.5, 9.526, 0.0], [0.0, 0.0, 27.754]], "sites_fractional": [["Mo", 0.1783, 0.6253, 0.0577], ["S", 0.8444, 0.2916, 0.0021], ["S", 0.8464, 0.2931, 0.1148], ["Mo", 0.3452, 0.9585, 0.0587], ["S", 0.0113, 0.6254, 0.0017], ["S", 0.0124, 0.6254, 0.1143], ["Mo", 0.1787, 0.1253, 0.0583], ["S", 0.8462, 0.793, 0.002], ["S", 0.8454, 0.7917, 0.1144], ["Mo", 0.3447, 0.4589, 0.0577], ["S", 0.0121, 0.1251, 0.0018], ["S", 0.012, 0.1258, 0.1144], ["Mo", 0.5124, 0.7931, 0.0577], ["S", 0.178, 0.4586, 0.0014], ["S", 0.1776, 0.4586, 0.1137], ["Mo", 0.5118, 0.2918, 0.0587], ["S", 0.1795, 0.959, 0.0021], ["S", 0.1782, 0.9587, 0.1148], ["Mo", 0.6796, 0.6254, 0.0576], ["S", 0.3454, 0.2918, 0.002], ["S", 0.3446, 0.2927, 0.1144], ["Mo", 0.8454, 0.9587, 0.0583], ["S", 0.5124, 0.626, 0.0014], ["S", 0.5137, 0.6268, 0.1129], ["Mo", 0.6793, 0.1256, 0.059], ["S", 0.3454, 0.7932, 0.0017], ["S", 0.345, 0.7909, 0.1144], ["Mo", 0.8451, 0.4587, 0.0582], ["S", 0.5132, 0.1246, 0.0033], ["S", 0.5119, 0.1254, 0.1153], ["Mo", 0.0123, 0.7923, 0.0582], ["S", 0.6774, 0.4566, 0.002], ["S", 0.679, 0.4594, 0.1146], ["Mo", 0.0118, 0.2923, 0.0579], ["S", 0.6794, 0.9602, 0.002], ["S", 0.6787, 0.958, 0.1148], ["O", 0.0926, 0.1635, 0.2924], ["Si", 0.8762, 0.3772, 0.6203], ["O", 0.2476, 0.0, 0.6599], ["O", 0.7977, 0.9015, 0.5715], ["Zn", 0.2745, 0.8714, 0.5583], ["Si", 0.0632, 0.0225, 0.751], ["Si", 0.0126, 0.2511, 0.2818], ["O", 0.1188, 0.7199, 0.5057], ["O", 0.8614, 0.143, 0.2568], ["Si", 0.2927, 0.4846, 0.2552], ["O", 0.8609, 0.5154, 0.5229], ["Si", 0.4586, 0.8789, 0.7453], ["Si", 0.7592, 0.3464, 0.5246], ["O", 0.6996, 0.451, 0.8293], ["O", 0.6079, 0.3102, 0.5012], ["O", 0.047, 0.7059, 0.3311], ["O", 0.5684, 0.5873, 0.721], ["Si", 0.9124, 0.2006, 0.4666], ["O", 0.7894, 0.618, 0.903], ["Si", 0.1383, 0.3962, 0.5685], ["Si", 0.555, 0.4557, 0.6878], ["O", 0.8542, 0.744, 0.6315], ["O", 0.3002, 0.2609, 0.8519], ["O", 0.4311, 0.719, 0.7481], ["O", 0.492, 0.2658, 0.4164], ["O", 0.3032, 0.19, 0.3474], ["Si", 0.4081, 0.9153, 0.3877], ["O", 0.8923, 0.6987, 0.4575], ["O", 0.9931, 0.4894, 0.7433], ["O", 0.8679, 0.2111, 0.7595], ["O", 0.9339, 0.546, 0.6286], ["O", 0.714, 0.1239, 0.3319], ["O", 0.7442, 0.3101, 0.5822], ["O", 0.8444, 0.2794, 0.4978], ["O", 0.2533, 0.8592, 0.4118], ["O", 0.6193, 0.1329, 0.2415], ["Si", 0.2603, 0.223, 0.2949], ["O", 0.7163, 0.3313, 0.7513], ["Si", 0.9517, 0.6757, 0.5082], ["O", 0.5934, 0.9179, 0.5218], ["O", 0.7052, 0.7675, 0.4923], ["Zn", 0.3176, 0.2647, 0.7526], ["O", 0.2748, 0.4817, 0.8781], ["O", 0.3816, 0.4763, 0.7915], ["O", 0.1094, 0.5551, 0.435], ["O", 0.9925, 0.7382, 0.2385], ["Si", 0.7375, 0.9105, 0.519], ["Si", 0.1412, 0.061, 0.6519], ["O", 0.8414, 0.306, 0.6734], ["O", 0.3596, 0.6436, 0.2763], ["O", 0.4285, 0.922, 0.6925], ["Si", 0.4659, 0.8913, 0.4863], ["O", 0.0244, 0.004, 0.6941], ["O", 0.9816, 0.3085, 0.3316], ["Si", 0.3678, 0.4314, 0.8487], ["Si", 0.2186, 0.8949, 0.7962], ["O", 0.8022, 0.3776, 0.3682], ["O", 0.5946, 0.9045, 0.2763], ["Si", 0.7418, 0.0968, 0.7942], ["Si", 0.9324, 0.6841, 0.2921], ["O", 0.4137, 0.805, 0.3506], ["O", 0.2162, 0.2307, 0.6515], ["Si", 0.4225, 0.5705, 0.7414], ["Si", 0.8339, 0.8847, 0.8282], ["O", 0.5669, 0.2986, 0.321], ["O", 0.2568, 0.7961, 0.6156], ["Si", 0.3632, 0.1539, 0.8532], ["O", 0.1548, 0.5037, 0.5262], ["Si", 0.8568, 0.6164, 0.6591], ["O", 0.6833, 0.5382, 0.3606], ["O", 0.719, 0.7173, 0.8278], ["O", 0.2454, 0.9892, 0.845], ["Si", 0.6856, 0.5744, 0.8573], ["O", 0.1333, 0.1808, 0.7689], ["Si", 0.7372, 0.6859, 0.4508], ["Si", 0.0431, 0.6557, 0.7394], ["O", 0.0871, 0.7324, 0.7926], ["O", 0.4729, 0.3141, 0.7176], ["Zn", 0.2371, 0.974, 0.4599], ["O", 0.3643, 0.3279, 0.4837], ["Si", 0.6471, 0.2983, 0.8046], ["O", 0.8426, 0.7604, 0.3103], ["O", 0.9179, 0.9057, 0.8788], ["O", 0.3497, 0.4921, 0.2013], ["Si", 0.8385, 0.2515, 0.3624], ["O", 0.8508, 0.0457, 0.4897], ["O", 0.7026, 0.4859, 0.6671], ["Si", 0.1837, 0.6175, 0.4851], ["Si", 0.8574, 0.3353, 0.7309], ["O", 0.5184, 0.9458, 0.4319], ["O", 0.5212, 0.5029, 0.8732], ["O", 0.3523, 0.724, 0.4857], ["O", 0.7453, 0.7658, 0.401], ["O", 0.3382, 0.3933, 0.2895], ["O", 0.8143, 0.5139, 0.2865], ["Si", 0.3047, 0.4014, 0.6505], ["Si", 0.6981, 0.0741, 0.2759], ["O", 0.4456, 0.0565, 0.3594], ["O", 0.9894, 0.3449, 0.5948], ["O", 0.1589, 0.0692, 0.4872], ["O", 0.1207, 0.3925, 0.2519], ["O", 0.853, 0.1924, 0.4131], ["O", 0.6963, 0.1913, 0.8277], ["O", 0.6183, 0.9894, 0.7588], ["Zn", 0.0968, 0.663, 0.3871], ["Si", 0.7198, 0.4316, 0.3328], ["Si", 0.2756, 0.8674, 0.6672], ["Si", 0.4521, 0.2051, 0.3621], ["O", 0.1865, 0.979, 0.7551], ["Si", 0.4877, 0.7653, 0.3073], ["Si", 0.7139, 0.6954, 0.3479], ["O", 0.0571, 0.9975, 0.6021], ["O", 0.6154, 0.5236, 0.4558], ["O", 0.4752, 0.2094, 0.8082], ["O", 0.2987, 0.4649, 0.7038], ["Si", 0.518, 0.3571, 0.4656], ["O", 0.2966, 0.1454, 0.2522], ["O", 0.1615, 0.271, 0.5476], ["O", 0.9524, 0.7858, 0.5455], ["O", 0.3613, 0.8925, 0.7862], ["Si", 0.9119, 0.858, 0.5885], ["O", 0.7811, 0.9996, 0.8273], ["O", 0.1766, 0.7407, 0.7044], ["O", 0.4666, 0.4512, 0.6398], ["O", 0.383, 0.9711, 0.5063], ["O", 0.082, 0.2602, 0.4627], ["O", 0.4384, 0.1647, 0.9041], ["O", 0.9207, 0.671, 0.7126], ["O", 0.9279, 0.9118, 0.7809], ["O", 0.2531, 0.4709, 0.6106], ["O", 0.5788, 0.6982, 0.3274], ["Si", 0.1924, 0.2279, 0.494], ["H", 0.0705, 0.8319, 0.2351], ["H", 0.6779, 0.2194, 0.2247], ["H", 0.3897, 0.1584, 0.2499], ["H", 0.4382, 0.5701, 0.1914], ["H", 0.472, 0.2499, 0.9224], ["H", 0.8464, 0.7181, 0.9085], ["H", 0.9835, 0.999, 0.8897], ["H", 0.1802, 0.4508, 0.8683]]}, "definitions": "The barrier for holes is the channel's valence edge less the insulator's, and that for electrons is the insulator's conduction edge less the channel's. By our own rule, the glass's valence edge passes over one filled level for every 20 anions, which in oxides usually puts it 0.2 to 0.7 eV under the highest, and with nitrogen can put it further. Its conduction edge passes over up to as many empty levels that are spread over fewer than ten atoms.", "run_times": ["r²SCAN and HSE06 on the channel in our DFT code, 2 runs (3 to 12 atoms): 8 to 30 s each on 16 vCPUs (AMD EPYC, Intel Xeon).", "melt, quench and vibrations of the glass with PET-MAD, 6 runs (116 atoms): 1,247 to 2,965 s each on 4 vCPUs (AMD EPYC, Intel Xeon).", "r²SCAN relaxation of the glass in our DFT code, 6 runs (116 atoms): 167 to 259 s each on 16 vCPUs (AMD EPYC, Intel Xeon).", "levels of the glass in our DFT code, once with HSE06 and twice with dielectric-dependent PBE0, 6 runs (116 atoms): 216 to 389 s each on 16 vCPUs (AMD EPYC, Intel Xeon).", "melt and quench of the film with PET-MAD, 16 runs (140 atoms): 1,826 to 2,728 s each on 4 vCPUs (AMD EPYC).", "relaxation of the sheet on the film with PET-MAD and D3, 16 runs (176 atoms): 410 to 1,169 s each on 4 vCPUs (AMD EPYC).", "r²SCAN+rVV10 relaxation of the stack in our DFT code, 16 runs (176 atoms): 52 to 173 s each on 16 vCPUs (AMD EPYC, Intel Xeon)."]}